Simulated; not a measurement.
{"formula": "ZnSeF", "space_group": "C2", "property": "effective masses", "method": {"name": "r²SCAN without spin–orbit coupling or phonons, as the bare bands' conductivity masses, averaged over each edge's carriers at 300 K", "program": "The DFT code and BoltzTraP2 26.3.1", "known_error": "In our tests against HSE06 with spin–orbit coupling, r²SCAN's mean masses were 8% off for the electrons of 12 semiconductors and 13% off for the holes of nine, which were mostly too light."}, "notes": ["A carrier's mass is the harmonic mean over directions.", "The distance to the next band is the least at one k-point, among the states within 0.1 eV of the edge.", "Coordinates of k are in the reciprocal axes of the conventional cell.", "The remaining notes are on the crystal's structure and ground state.", "The gap in r²SCAN is typically 20 to 30% too narrow, by our tests."], "structure": {"cell": {"a": 8.45, "b": 6.36, "c": 5.956, "beta": 127.99}, "sites": [["Zn", "4c", 0.1335, 0, 0.3747], ["Se", "4c", 0.0276, 0.6367, 0.3248], ["F", "2a", 0, 0.1161, 0], ["F", "2b", 0, 0.1477, 0.5]], "relaxed_in": "r²SCAN", "starting_structure": "a calculated one from the Alexandria database"}, "values": {"electron_mass_mₑ": 0.49, "electron_masses_by_direction_mₑ": {"along c": 0.19, "normal to the bc plane": 2.0, "along b": 2.5}, "electron_density_of_states_mass_mₑ": 1.4, "effective_density_of_conduction_states_at_300_K_per_cm3": 4.1e+19, "conduction_bottom_at": "near k = (0.47, 0, −0.47)", "distance_to_the_next_conduction_band_eV": 2.36, "hole_mass_mₑ": 1.7, "hole_masses_by_direction_mₑ": {"at 7° from a": 1.0, "along b": 2.3, "at 7° from the normal to the ab plane": 2.9}, "hole_density_of_states_mass_mₑ": 4.2, "effective_density_of_valence_states_at_300_K_per_cm3": 2.2e+20, "valence_top_at": "zone-boundary point k = (0.5, 0.5, 0)", "distance_to_the_next_valence_band_eV": 0.08}, "ground_state": {"method": "r²SCAN", "program": "dft", "energy_above_hull_meV_per_atom": 117, "magnetic_order": "none"}, "run_times": {"this_property": ["r²SCAN single point with band energies, 4 runs (6 atoms, 72 k-points): from 7 s (bands at 1 k-point) to 43 s (bands at 262 k-points) on 4 vCPUs (AMD EPYC), summing to 1.7 min.", "r²SCAN single point with band energies, 2 runs (6 atoms, 72 k-points, bands at 320 k-points): 11 to 13 s each on 16 vCPUs (AMD EPYC).", "BoltzTraP2, band interpolation and Boltzmann transport (6 atoms, 3 bands, 636 irreducible k-points): 9 s on 4 vCPUs (AMD EPYC).", "Together these used 14 vCPU-minutes."]}}